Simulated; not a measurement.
{"formula": "FrRuF6", "space_group": "R-3m", "property": "electric field gradients and quadrupole couplings", "method": {"name": "r²SCAN", "program": "dft", "known_error": "In our tests on 74 crystals, none a known magnet or with a U, 83 quadrupole couplings lay typically 10% from the measured ones, but small ones can be far off, and in four salts with nearly degenerate d orbitals Fe's Mössbauer splittings were mostly 1.6 to 3 times too large."}, "notes": ["The gradients are for atoms at rest. Vzz is the tensor's principal value of largest size. A coupling is the size of eQVzz/h, for the isotope's tabulated quadrupole moment Q (Stone, IAEA, INDC(NDS)-0833, 2021).", "We haven't compared a gradient at Fr with measurement, so the known error doesn't cover it.", "The gradients are those of the magnetic state, whose order, uneven filling of the orbitals or slight distortion can give a site a gradient or an asymmetry that the structure's symmetry forbids. Where it makes a site's atoms differ, the largest is given. An NQR line leaves out the hyperfine field of that order, which would split it.", "The values leave out spin–orbit coupling.", "The remaining notes are on the crystal's structure and ground state.", "Nearly all the compounds of Fr from which the hull is built are copies of like elements' compounds, so a missing competing phase is likelier than usual.", "With spin–orbit coupling a gap in r²SCAN is usually too narrow, so it needn't be nearer the real one than the gap without.", "The magnetic orders were compared without spin–orbit coupling, which is strong on Ru, and can change which is lowest.", "r²SCAN can choose the wrong magnetic order, or give one to a crystal that really has none."], "caution": "The crystal's structure or ground state is in some doubt; see the notes after the results.", "values": {"sites": {"Fr": {"Vzz_1e21_V_per_m2": 6.33, "asymmetry": 0.0}, "Ru": {"Vzz_1e21_V_per_m2": -0.55, "asymmetry": 0.0, "Vzz_axis": "along c", "isotope": "101Ru", "quadrupole_coupling_size_MHz": 6.11, "highest_NQR_line_MHz": 1.83}, "F": {"Vzz_1e21_V_per_m2": 13.8, "asymmetry": 0.06}}}, "structure": {"cell": {"a": 8.12, "c": 8.151}, "sites": [["Fr", "3a", 0, 0, 0], ["Ru", "3b", 0, 0, 0.5], ["F", "18h", 0.1077, 0.8923, 0.6343]], "relaxed_in": "r²SCAN", "starting_structure": "a guess, made by putting other elements into another crystal's structure, with its cell estimated from like compounds, by learned potentials and a fit to DFT's volumes"}, "ground_state": {"method": "r²SCAN", "program": "dft", "energy_above_hull_meV_per_atom": 0, "magnetic_order": "antiferromagnetic"}, "notes_on_the_results": {"notes": ["By Löwdin's projections, Ru's d orbitals hold 5.56 electrons, and dxy + dx²−y² − (dxz + dyz)/2 − dz² is 0.00, with z along the axis of Vzz. These counts move charge from anions to cations, so they compare only between sites with like neighbours, and to about 0.03 electron. A positive imbalance makes Vzz more positive, but uneven p orbitals, which aren't counted, often outweigh it.", "The remaining notes are on the crystal's structure and ground state.", "Without a U, the gap in r²SCAN of a compound with moments on an open d shell can be several times too narrow."]}, "run_times": {"this_property": ["r²SCAN single point with electric field gradients (16 atoms, 175 k-points, spin-polarised): 20 s on 16 vCPUs (Intel Xeon).", "r²SCAN single point (16 atoms, 175 k-points, spin-polarised): 9 s on 16 vCPUs (AMD EPYC).", "Together these used 7.7 vCPU-minutes."]}}